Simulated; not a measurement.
{"formula": "Ba3Ag3In8", "space_group": "Immm", "property": "optical response and colour of a metal", "method": {"name": "r²SCAN", "program": "dft", "known_error": "In our tests on 21 metals, its reflectance near 633 nm missed the measured one by 4 percentage points in the median, but by 19 to 28 in copper, TiN and AuAl₂, and in an earlier test by 38 in VN."}, "notes": ["The spectrum is that of independent particles, without local fields or spin–orbit coupling. The free electrons' damping isn't calculated, but taken as 0.1 eV. The transitions between bands are smeared by 0.1 eV, and their lifetimes, which would smooth peaks and dips, are left out.", "A reflectance is a flat surface's at normal incidence, and the colour is that of its mirror reflection in daylight. They and ε are means over polarisations. The film is free-standing and has that mean ε, and the sunlight is AM1.5G. The sphere is far smaller than the wavelength, and a value for a range is a mean over photon energy. The dip is the lowest clear local minimum from 390 to 750 nm, and its place is only rough.", "r²SCAN puts the filled d bands of Ag too high, so any transitions from them begin too low, in a true metal by some tenths of an eV.", "The lowest plasmon is taken as the first energy at which ε₁ rises through zero with an ε₂ under 2, or under 5 if that zero is sharp. The strongest peak of energy loss can lie far higher. Over 8 eV ε₁ often grazes zero, so the plasmon can be many eV wide, and another zero could have counted. Its energy hasn't been tested against measurement."], "structure": {"cell": {"a": 4.948, "b": 11.16, "c": 14.139}, "sites": [["Ba", "2a", 0, 0, 0], ["Ba", "4i", 0, 0, 0.3086], ["Ag", "2d", 0.5, 0, 0.5], ["Ag", "4h", 0, 0.2117, 0.5], ["In", "8l", 0, 0.2863, 0.1256], ["In", "8l", 0, 0.3615, 0.3359]], "relaxed_in": "r²SCAN", "starting_structure": "a calculated one from the Alexandria database"}, "values": {"unscreened_plasma_energy_of_free_electrons_eV": 3.28, "least_unscreened_plasma_energy_over_polarisations_eV": 2.99, "polarisation_of_plasmon_and_onset": "along a", "lowest_plasmon_eV": 10.15, "interband_onset_eV": null, "reflectance_percent": {"450 nm": 65, "550 nm": 57, "633 nm": 61, "650 nm": 61}, "permittivity_at_633_nm": {"ε1": -5.6, "ε2": 23}, "dip_in_reflectance": {"wavelength_nm": 550, "reflectance_percent": 57}, "interband_ε2": {"0.5 eV": 37, "0.75 eV": 44, "1 eV": 39, "1.25 eV": 33, "1.5 eV": 30, "2 eV": 22, "3 eV": 12, "5 eV": 4.0}, "plasmonic_quality_−ε1/ε2_at_633_nm": 0.24, "colour_CIELAB": {"L*": 81, "a*": 3, "b*": -5, "C*": 6}, "sunlight_absorbed_by_an_opaque_piece_percent": 39, "daylight_through_a_10_nm_film_percent": 21, "width_of_hyperbolic_range_eV": 0.0, "absorption_of_a_small_sphere_in_water_um2_per_um3": {"400 to 700 nm": 14, "700 to 1350 nm": 4.3}, "mean_interband_ε2_from_800_to_2500_nm": 37}, "ground_state": {"method": "r²SCAN", "program": "dft", "energy_above_hull_meV_per_atom": 53, "magnetic_order": "none"}, "notes_on_the_results": {"notes": ["The free electrons' plasma energy is 3.28 eV (3.4 along a, 3.0 along b and 3.4 along c). The plasmon is given for light polarised along a, where the crystal conducts best. That polarisation's ε₁ first rises through zero at 0.64 eV, but with an ε₂ of 29 that is too damped to count as a plasmon. The lowest zero that is sharp, or has little loss, is the plasmon at 10.15 eV.", "For light polarised along a, the ε₂ of the transitions between bands is already over 1 at 0.3 eV, the lowest energy that is looked at, so no onset is given. A clear window, in which it stays under 1 just above the plasmon, is looked for only where the plasmon lies under 5 eV.", "At 633 nm, by axis, ε is 0.09 + 27i along a, −3.4 + 17i along b and −13 + 26i along c. Depending on the polarisation, it reflects 59% along a, 55% along b and 69% along c, a contrast of 13 points by the unrounded values.", "The absorption of a small sphere of it in water has no strong, clear peak between 0.5 and 5 eV, but rises to 129 μm² per μm³ by 5 eV. The sphere's plasmon needs ε₁ near −3.5 and a small ε₂.", "From 1.05 eV to 1.98 eV, ε₁ is negative for one polarisation and positive for another, and that is the widest of several such stretches. But to count as hyperbolic it has to be larger in size than ε₂ in both, and no such range is 0.05 eV wide. Within that stretch it comes nearest at 1.48 eV, where ε is 11 + 34i along a, −6.6 + 26i along b and 0.90 + 32i along c."]}, "run_times": {"this_property": ["r²SCAN single point with independent-particle optics (14 atoms, 160 k-points, 80-point k-mesh for the optics, 219 bands, k·p interpolation between the k-points): 4.0 min on 4 vCPUs (Intel Xeon)."]}}